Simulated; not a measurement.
{"formula": "AuInS2", "space_group": "Ibam", "property": "relaxed structure and formation energy", "method": {"name": "r²SCAN+rVV10", "program": "our DFT code", "known_error": "On layered crystals in our tests, it missed measured formation enthalpies by 0.08 eV per atom and volumes by 1.9% on average. Its competing phases and elements may have used any of our builds. Put on one zero, their energies agreed within 0.13 meV per atom in nine of ten, but about one magnetic run in fifty ended in another state."}, "notes": ["A learned potential took the relaxation's first steps, and DFT finished it. No distortion of lower symmetry was looked for, except any that an order of spins or orbitals brings, so the crystal may be unstable against one.", "The values with spin–orbit coupling rest on a further run, with no atom moved. All the others leave it out. In our tests on six compounds, our DFT code and VASP differed by 0.01 eV per atom on average in the coupling's effect on the formation energy.", "The hull is built from a list of measured and predicted phases of these elements, in the same method. Most of those were relaxed by a learned potential and then loosely by DFT, which in a few left the potential's cell as it was.", "In our tests the cohesive energies of 22 transition metals missed by 0.4 eV per atom on average, and a compound carries its elements' errors in proportion.", "The formation energy is relative to fcc Au, fcc In and orthorhombic S₈.", "The gap in r²SCAN+rVV10 is typically 20 to 30% too narrow, by our tests."], "structure": {"cell": {"a": 6.471, "b": 8.847, "c": 6.653}, "sites": [["Au", "4c", 0, 0, 0], ["In", "4b", 0.5, 0, 0.25], ["S", "8j", 0.2056, 0.351, 0]], "relaxed_in": "r²SCAN+rVV10", "before_relaxation": {"source": "a calculated one from the Alexandria database", "space_group": "Ibam", "cell": {"a": 6.509, "b": 9.731, "c": 6.81}, "sites": [["Au", "4c", 0, 0, 0], ["In", "4b", 0.5, 0, 0.25], ["S", "8j", 0.2043, 0.3643, 0]]}}, "values": {"formation_energy_eV_per_atom": -0.479, "energy_above_hull_meV_per_atom": 29, "cohesive_energy_eV_per_atom": 3.63, "band_gap_eV": 1.79, "gap_is_direct": false, "least_direct_gap_eV": 1.93, "density_g_per_cm3": 6.56, "volume_Å3_per_atom": 23.8, "magnetic_order": "none", "formation_energy_with_spin_orbit_eV_per_atom": -0.467, "band_gap_with_spin_orbit_eV": 1.7, "least_direct_gap_with_spin_orbit_eV": 1.81, "dimensions_of_bonding": 2, "is_polar": false, "nearest_neighbours_Å": {"Au–S": 2.32, "In–S": 2.5}, "neighbours": {"Au": "2 S at 2.32 Å (180° apart) [2 more S at 3.38 Å]", "In": "4 S at 2.50 Å [InS₄ tetrahedron, angles 97 to 117°]", "S": "1 Au at 2.32 Å and 2 In at 2.50 Å"}, "shortest_distances_of_other_pairs_Å": {"Au–Au": 3.33, "In–In": 3.33, "Au–In": 3.64}, "lowest_mixture_of_other_formulas": [{"formula": "In2S3", "space_group": "I4_1/amd", "share_of_atoms": 0.625, "formation_energy_eV_per_atom": -0.772, "structure_is_from": "the Materials Project"}, {"formula": "AuS", "space_group": "C2/m", "share_of_atoms": 0.25, "formation_energy_eV_per_atom": -0.089, "structure_is_from": "our own calculations"}, {"formula": "Au", "share_of_atoms": 0.125}], "energy_above_that_mixture_meV_per_atom": 26}, "notes_on_the_results": {"notes": ["Through its 4 S, In shares edges with 2 In. That count leaves out Au.", "The strongest bonds, judged by their lengths, form layers, and the shortest contact between those is Au–S at 3.38 Å.", "The crystal lies 29 meV per atom above another structure of this formula, one from OQMD in space group R-3m. That structure has a formation energy of −0.509 eV per atom and 23.4 Å³ per atom, and is listed with 4 atoms in its primitive cell. On its own mesh of k-points, that structure's gap is 1.3 eV in r²SCAN+rVV10.", "No moments survive from a start with parallel spins.", "The band gap is indirect, from the zone-boundary point k = (0, 1, 0) to a point near k = (0, 0.19, 0). The least direct gap lies at the zone-boundary point k = (0, 1, 0). Here k is in the reciprocal axes of the conventional cell."]}, "run_times": {"relaxation_and_ground_state": ["The learned potential PET-MAD, first guess at the structure, which DFT may not use (8 atoms): 13 s on 4 vCPUs (AMD EPYC).", "Our DFT code, r²SCAN+rVV10 single point, 2 runs (8 atoms): 7 s (3×3×3 k-mesh) and 9 s (48 k-points, spin-polarised) on 4 vCPUs (AMD EPYC).", "Our DFT code, r²SCAN+rVV10 relaxation (8 atoms, 48 k-points, 7 steps): 18 s on 4 vCPUs (AMD EPYC).", "Our DFT code, r²SCAN+rVV10 relaxation (8 atoms, 192 k-points, 6 steps): 10 s on 16 vCPUs (AMD EPYC).", "Our DFT code, r²SCAN+rVV10 single point with band energies, 5 runs (8 atoms, 48 k-points): from 7 s (bands at 8 k-points) to 16 s (bands at 76 k-points) on 4 vCPUs (AMD EPYC), summing to 47 s.", "Our DFT code, r²SCAN+rVV10+SOC single point with band energies (8 atoms, 3×3×3 k-mesh, bands at 9 k-points): 11 s on 4 vCPUs (AMD EPYC).", "Together these used 9.7 vCPU-minutes."]}}